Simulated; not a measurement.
{"formula": "Cs3Sr2NpO6", "space_group": "C2/m", "property": "refractive index and optical absorption", "method": {"name": "r²SCAN by independent particles, moved to HSE06's gap, without excitons, local fields, phonons or spin–orbit coupling", "program": "dft", "known_error": "We have no test on magnets, and in our tests on 54 other crystals with direct gaps over 1.2 eV, it missed the refractive index measured below the gap by 3% on average."}, "notes": ["Spin–orbit coupling, which is left out, splits a partly filled f shell, and may change the gap and this spectrum markedly.", "The onsets share the error of HSE06's gap. We have no test on such magnets, and in our tests on four magnetic dioxides of actinides HSE06 missed the measured gap by 0.3 eV on average.", "The remaining notes are on the crystal's structure and ground state.", "A partly filled 5f shell has several states in r²SCAN, and a calculation can end in one that is up to 0.1 eV per atom above the lowest, with another gap and another ranking of the magnetic orders.", "The ground state's moments on neptunium are the spins alone, without the orbital moments that spin–orbit coupling brings. The real moments on neptunium, and their order, may be quite different, or they may vanish.", "r²SCAN puts the filled 5f levels of neptunium too high and the empty ones too low, so the real gap may be much wider than r²SCAN's, as it was by 1.5 to 2 eV in our tests of three dioxides.", "r²SCAN can choose the wrong magnetic order, or give one to a crystal that really has none."], "caution": "Some of these results are doubtful; see the notes after them.", "structure": {"cell": {"a": 6.418, "b": 11.036, "c": 7.152, "beta": 107.36}, "sites": [["Cs", "2a", 0, 0, 0], ["Cs", "4g", 0, 0.3318, 0], ["Sr", "4h", 0, 0.1643, 0.5], ["Np", "2d", 0, 0.5, 0.5], ["O", "4i", 0.264, 0, 0.6793], ["O", "8j", 0.1979, 0.3576, 0.6676]], "relaxed_in": "r²SCAN", "starting_structure": "a calculated one from the Alexandria database"}, "values": {"refractive_index_at_long_wavelengths": 1.85, "electronic_permittivity": 3.43, "refractive_index_at_589_nm": 1.88, "refractive_index_at_589_nm_by_polarisation": {"at 16° from c": 1.86, "at 33° from a": 1.89, "along b": 1.9}, "birefringence_at_long_wavelengths": 0.039, "birefringence_at_589_nm": 0.039, "abbe_number": 36, "onset_of_direct_absorption_at_1_per_μm_eV": 3.3, "onset_above_band_gap_eV": 0.32, "onset_of_direct_absorption_at_10_per_μm_eV": 5.44, "direct_absorption_at_589_nm_per_μm": 0, "efficiency_of_an_ideal_solar_cell_0.5_μm_thick_by_direct_absorption_percent": 1.6}, "ground_state": {"method": "r²SCAN", "program": "dft", "energy_above_hull_meV_per_atom": 3, "magnetic_order": "ferromagnetic", "kind_of_order_is_decided_in_this_method": false}, "notes_on_the_results": {"notes": ["Every transition is moved up by 1.93 eV, which makes the least direct gap 3.04 eV, as in HSE06. The band gap in HSE06 is 2.98 eV, and without phonons nothing is absorbed between the two.", "The transition across r²SCAN's least direct gap, at Γ, is forbidden or nearly so: its Kane energy 2|p|²/m is under 0.01 eV. No transition at that point up to 3.0 eV higher has a mean Kane energy of 1 eV.", "Some polarisation reaches 1 per μm at 3.28 eV, and at 3.92 eV all of them do, a spread of 0.64 eV. The first polarisation lies nearly perpendicular to the ab plane and the last along b, 90° apart. In between, the strongest absorption falls back to 0.93 per μm, at 3.54 eV.", "Up to 10 eV, the mean ε₂, smoothed by 0.1 eV, has peaks of 1.5 at 6.1 eV, 3.4 at 7.7 eV and 3.2 at 8.9 eV.", "Sunlight (AM1.5G) offers 2.0 mA/cm² above the band gap of 2.98 eV, of which a film 500 nm thick on a mirror, with no reflection at its front, absorbs 0.6 by direct transitions. With only the radiative loss of a perfect absorber with that gap, a film's efficiency would be 1.6%. That is as uncertain as the absorption near the edge.", "The shift exceeds the gap that it corrects, so the strength of the absorption near the edge is uncertain. Where that absorption is strong, the index is uncertain too, even at long wavelengths. In a magnet one shift for all transitions is crude, and those within an ion's own shell, which colour many such crystals, are missing. With Np, spin–orbit coupling could lower the edge by anything from almost nothing to about 1.2 eV, and no value from this spectrum is corrected for that. If p, d or f levels of Np form a band edge, spin–orbit coupling mixes them, which can brighten a weak or forbidden transition, though not one that parity forbids, and can shrink the spread between polarisations. r²SCAN misplaces the f levels of Np, so the transitions from or to them are unreliable.", "The remaining notes are on the crystal's structure and ground state.", "The magnetic order is undecided, since the lowest states are too close to rank with confidence.", "The gap depends on the order: in r²SCAN and on the same k-points, another state, with opposed spins and no net moment, has a gap that is 0.08 eV wider."]}, "run_times": {"this_property": ["HSE06 single point with band energies (12 atoms, 30 k-points, bands at 5 k-points, spin-polarised): 2.8 min on 16 vCPUs (AMD EPYC).", "PBEsol+U single point, 2 runs (12 atoms, 18 k-points, spin-polarised): 12 to 27 s each on 4 vCPUs (Intel Xeon).", "PBEsol+U search for the lowest filling of the orbitals (12 atoms, 18 k-points, spin-polarised, light settings): 2.6 min on 4 vCPUs (Intel Xeon).", "HSE06 single point with band energies, with its SCF unconverged, 2 runs (12 atoms, 30 k-points, bands at 5 k-points, spin-polarised): 1.8 to 3.7 min each on 16 vCPUs (Intel Xeon).", "r²SCAN single point with independent-particle optics, 2 runs (12 atoms, 180 k-points, spin-polarised): 50 s (1 k-point for the optics, 40 empty bands) and 7.4 min (69 empty bands, k·p interpolation between the k-points) on 16 vCPUs.", "Together these used 4.6 vCPU-hours."]}}